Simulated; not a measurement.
{"formula": "V2Ga", "space_group": "Cmcm", "property": "Bader charges", "method": {"name": "r²SCAN, with Bader's analysis of the density", "program": "our DFT code", "known_error": "In our tests on over 100 crystals, our DFT code's and VASP's mean charges of an element differed by 0.01 e in the median, and by about 0.3 e at most, in perchlorates, where our DFT code's match a calculation with all the electrons."}, "notes": ["A Bader charge is not an oxidation state: in a salt it's usually smaller, and in an alloy it also counts how the atoms share the space.", "Our own script averages the atoms' charges, and gives any maximum of the density on a bond between two like atoms of a non-metal or metalloid to those atoms.", "Electrons between the atoms, as in an electride, count as an atom's unless the density has a maximum there."], "caution": "The crystal's structure or ground state is in some doubt; see the notes after the results.", "structure": {"cell": {"a": 4.066, "b": 12.096, "c": 3.345}, "sites": [["V", "4c", 0, 0.0789, 0.25], ["V", "4c", 0, 0.7616, 0.25], ["Ga", "4c", 0, 0.4084, 0.25]], "relaxed_in": "r²SCAN", "starting_structure": "a calculated one from the Alexandria database"}, "values": {"mean_charges_e": {"V": 0.41, "Ga": -0.82}, "mean_basin_volumes_Å3": {"V": 12.2, "Ga": 16.7}}, "ground_state": {"method": "r²SCAN", "program": "our DFT code", "energy_above_hull_meV_per_atom": 44, "magnetic_order": "antiferromagnetic"}, "notes_on_the_results": {"notes": ["The remaining notes are on the crystal's structure and ground state.", "Another structure of this formula, one from OQMD in space group I4/mmm, lies 8 meV per atom below the crystal.", "DFT often gives a metal weak moments that the real one lacks, so this one's may not be real.", "In its magnetic order, a distortion strains the crystal by up to 0.2%, which is averaged out in the structure that is given."]}, "run_times": {"this_property": ["Our DFT code, r²SCAN single point with Bader charges (12 atoms, 528 k-points, spin-polarised): 68 s on 16 vCPUs (AMD EPYC)."]}}